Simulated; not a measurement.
{"formula": "GdTa3O9", "space_group": "P2_1/m", "property": "Bader charges", "method": {"name": "r²SCAN, with Bader's analysis of the density", "program": "our DFT code", "known_error": "In our tests on over 100 crystals, our DFT code's and VASP's mean charges of an element differed by 0.01 e in the median, and by about 0.3 e at most, in perchlorates, where our DFT code's match a calculation with all the electrons."}, "notes": ["Sites are numbered by element in the order of the structure's list, and are given only where an element's atoms differ by 0.05 e or more.", "A Bader charge is not an oxidation state: in a salt it's usually smaller, and in an alloy it also counts how the atoms share the space.", "Our own script averages the atoms' charges, and gives any maximum of the density on a bond between two like atoms of a non-metal or metalloid to those atoms.", "The values leave out spin–orbit coupling.", "The remaining notes are on the crystal's structure and ground state.", "In a wide-gap oxide of Ti, V, Nb, Ta, Mo or W, the gap in r²SCAN is typically 0 to 15% below the measured edge of absorption, by our tests.", "r²SCAN can choose the wrong magnetic order, or give one to a crystal that really has none."], "caution": "The crystal's structure or ground state is in some doubt; see the notes after the results.", "structure": {"cell": {"a": 5.313, "b": 7.485, "c": 8.223, "beta": 92.44}, "sites": [["Gd", "2e", 0.0338, 0.25, 0.4349], ["Ta", "2a", 0, 0, 0], ["Ta", "4f", 0.473, 0.0074, 0.6983], ["O", "2e", 0.0947, 0.25, 0.9807], ["O", "2e", 0.3421, 0.25, 0.657], ["O", "2e", 0.4295, 0.25, 0.3122], ["O", "4f", 0.1506, 0.5612, 0.7855], ["O", "4f", 0.2616, 0.5408, 0.467], ["O", "4f", 0.3226, 0.5536, 0.1204]], "relaxed_in": "r²SCAN", "starting_structure": "a calculated one from the Materials Project"}, "values": {"mean_charges_e": {"Gd": 2.24, "Ta": 3.05, "O": -1.26}, "charges_of_unlike_sites_e": {"Ta1": 3.09, "Ta2": 3.02, "O1": -1.21, "O2": -1.28, "O3": -1.29, "O4": -1.28, "O5": -1.34, "O6": -1.18}, "mean_basin_volumes_Å3": {"Gd": 14.3, "Ta": 9.1, "O": 13.5}}, "ground_state": {"method": "r²SCAN", "program": "our DFT code", "energy_above_hull_meV_per_atom": 0, "magnetic_order": "antiferromagnetic", "kind_of_order_is_decided_in_this_method": false}, "notes_on_the_results": {"notes": ["The remaining notes are on the crystal's structure and ground state.", "Learned potentials relaxed some other structures of this formula and put them higher, and DFT didn't calculate them, so one may still be lower.", "The magnetic order is undecided, since the lowest states are too close to rank with confidence."]}, "run_times": {"this_property": ["Our DFT code, r²SCAN single point with Bader charges (26 atoms, 126 k-points, spin-polarised): 2.0 min on 16 vCPUs (AMD EPYC)."]}}